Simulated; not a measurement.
{"formula": "InVO4", "space_group": "Cmcm", "property": "the elastic constants, and the bulk, shear and Young's moduli, in a hybrid", "method": {"name": "small strains in a hybrid, starting from the crystal as relaxed in PBE0", "program": "dft", "run_in": "PBE0", "as_run": ["The DFT code strained the relaxed crystal in PBE0. Its stresses are corrected for a coarse k-mesh by runs of r²SCAN."], "by_quantity": ["bulk modulus: PBE0, Hill's mean"], "in_general": "The crystal is strained slightly along each independent direction, in the hybrid that relaxed it and its own magnetic order. Each cell's atoms are relaxed on a coarse k-mesh, and r²SCAN's change of stress on a fine one corrects for that, except in a magnetic or correlated insulator, or where a strain nearly closes r²SCAN's gap. The moduli are Hill's means at 0 K. The DFT code relaxes the crystal and each strained cell's atoms, and gives the stresses. Our own scripts combine them and fit the constants."}, "notes": ["The DFT code strained the relaxed crystal in PBE0. Its stresses are corrected for a coarse k-mesh by runs of r²SCAN."], "structure": {"cell": {"a": 5.718, "b": 8.575, "c": 6.657}, "sites": [["In", "4a", 0, 0, 0], ["V", "4c", 0, 0.3573, 0.25], ["O", "8f", 0, 0.246, 0.0492], ["O", "8g", 0.2433, 0.9717, 0.25]], "relaxed_in": "PBE0", "starting_structure": "a measured one from the Crystallography Open Database"}, "values": {"bulk_modulus_in_GPa": 91, "shear_modulus_in_GPa": 46, "Young's_modulus_in_GPa": 119}, "notes_on_the_results": {"notes": ["Elastic constants in GPa (atoms relaxed under strains of about 1%, x along a and y in the plane of a and b): C₁₁ = 220, C₁₂ = 71.8, C₁₃ = 77.2, C₂₂ = 113, C₂₃ = 43.2, C₃₃ = 152, C₄₄ = 50.1, C₅₅ = 51.6, C₆₆ = 38.4.", "A polycrystal, by Hill's mean: bulk modulus 90.6 GPa, shear modulus 46.5 GPa, Young's modulus 119 GPa, Poisson's ratio 0.28.", "Held at the hybrid's lattice and not its own, and with its atoms relaxed, r²SCAN gives a bulk modulus of 87.4 GPa and a shear modulus of 45.1 GPa."]}, "run_times": {"this_calculation": ["r²SCAN relaxation in a fixed cell for the elastic constants, 7 runs (12 atoms, 128 k-points): from 8 s to 13 s (both of those: 5 steps) on 16 vCPUs, summing to 70 s.", "PBE0 relaxation in a fixed cell for the elastic constants, 6 runs (12 atoms, 3×3×3 k-mesh): from 10 s (3 steps) to 29 s (4 steps) on 16 vCPUs, summing to 93 s.", "r²SCAN single point for the elastic constants, 12 runs (12 atoms): from 6 s (3×3×3 k-mesh) to 21 s (128 k-points) on 4 vCPUs (Intel Xeon), summing to 2.5 min.", "Together these used 53 vCPU-minutes."]}}